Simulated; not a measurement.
{"formula": "Sm2Ti2O5S2", "space_group": "I4/mmm", "property": "relaxed structure and ground state", "method": {"name": "r²SCAN0", "program": "our DFT code", "in_general": "The crystal is relaxed with density functional theory in our DFT code, a plane-wave PAW code, using r²SCAN0, a hybrid of r²SCAN with a quarter of exact exchange, with spin. DFT starts from a learned potential's guess (PET-MAD or PET-OMat) where that lies near the starting structure, and from the starting structure too where the guess goes far. A few collinear magnetic orders are tried wherever a moment survives, and the relaxation keeps the starting symmetry unless such an order lowers it. All this is at 0 K, for perfectly ordered crystals, without zero-point energy, spin–orbit coupling, a Hubbard U or long-range dispersion forces. Here r²SCAN relaxes each crystal first and searches its magnetic orders. r²SCAN0 then relaxes it again on a coarser k-mesh, and its energy is corrected to the usual mesh by the change that r²SCAN shows between the two. In HSE06, where we tested it, that leaves an error of about 2 meV per atom in an insulator, and up to 20 in a metal. Where both functionals give a crystal no moments and a gap of over 0.15 eV, and r²SCAN shows that the coarser mesh displaces its structure, that is corrected in the same way.", "caveats": ["Sm's empty 4f level may really lie below the conduction band, and narrow the gap.", "Here k is in the reciprocal axes of the conventional cell. r²SCAN0 is meant for wide gaps. In our tests, those that it put under 5 eV were 0.8 eV too wide on average.", "Holding 4f in the core can leave false steps in formation energy against La and Lu, which keep it in the valence. We haven't measured them in r²SCAN0. A frozen 4f shell overstates the lanthanides' contraction. In our r²SCAN tests against measured cells, insulators' volumes were typically 2% too large with Pr or Nd and 1 to 2% too small with Dy to Tm, against 0.5% too large with Y, La or Lu.", "Our PAW files hold the 4f electrons of Sm in the core, as those of a trivalent ion, so its 4f moments and levels are left out unless a method treats that shell by name."]}, "notes": ["Sm is calculated as trivalent, with its 4f electrons held in the core, so their moment and levels are left out. Its PAW file is pslibrary's, regenerated by Quantum ESPRESSO 7.5's atomic code with an added f projector that was set by agreement with VASP."], "values": {"volume_Å3_per_atom": 15.09, "density_g_per_cm3": 5.41, "formation_energy_eV_per_atom": -3.268, "band_gap_eV": 2.96, "least_direct_gap_eV": 2.96, "magnetic_order_without_4f_moments": "none"}, "structure": {"cell": {"a": 3.795, "c": 23.052}, "sites": [["Sm", "4e", 0, 0, 0.3348], ["Ti", "4e", 0, 0, 0.0772], ["O", "2a", 0, 0, 0], ["O", "8g", 0, 0.5, 0.0967], ["S", "4e", 0, 0, 0.2035]], "relaxed_in": "r²SCAN0", "starting_structure": "a measured one from the Crystallography Open Database", "before_relaxation": {"space_group": "I4/mmm", "cell": {"a": 3.819, "c": 22.964}, "sites": [["Sm", "4e", 0, 0, 0.3338], ["Ti", "4e", 0, 0, 0.0781], ["O", "2a", 0, 0, 0], ["O", "8g", 0, 0.5, 0.0975], ["S", "4e", 0, 0, 0.2037]]}}, "measured": ["Measured at an unlisted temperature: a = 3.819 Å and c = 22.964 Å (C. R. Acad. Sci. Paris, T. 1, Serie II 2, 93, 1999; COD 1009075). The relaxed volume is 0.9% smaller. In the measured cell, the relaxed fractional coordinates put every atom within 0.03 Å of its measured place."], "notes_on_the_results": {"notes": ["Relaxed Sm₂Ti₂O₅S₂: space group I4/mmm, 11 atoms in the primitive cell, 15.09 Å³ per atom, 5.41 g/cm³", "Neighbours: Sm has 4 O at 2.47 Å and 5 S (4 at 2.82 and 1 at 3.03 Å). Ti has 5 O (1 at 1.78 and 4 at 1.95 Å) and 1 S at 2.91 Å [TiO₅S octahedron, uneven bonds, angles 77 to 103°]. O1 has 2 Ti at 1.78 Å (180° apart). O2 has 2 Ti at 1.95 Å (153° apart) and 2 Sm at 2.47 Å. S has 5 Sm (4 at 2.82 and 1 at 3.03 Å) and 1 Ti at 2.91 Å. The shortest Sm–Ti distance is 3.36 Å, Ti–Ti 3.56 Å and Sm–Sm 3.79 Å.", "Formation energy: −3.268 eV per atom, from rhombohedral Sm (space group R-3m, with weak ferrimagnetic 5d moments in r²SCAN0), ω-Ti (space group P6/mmm, ferrimagnetic in the lowest state that our search found in r²SCAN0, unlike the real metal; r²SCAN0 puts this form 99 meV per atom lower than hcp Ti), O₂ molecules and orthorhombic S₈ (space group Fddd).", "Holding 4f in the core can leave false steps in formation energy against La and Lu, which keep it in the valence. We haven't measured them in r²SCAN0. A frozen 4f shell overstates the lanthanides' contraction. In our r²SCAN tests against measured cells, insulators' volumes were typically 2% too large with Pr or Nd and 1 to 2% too small with Dy to Tm, against 0.5% too large with Y, La or Lu. Sm's empty 4f level may really lie below the conduction band, and narrow the gap.", "Magnetism: no moments. Sm's 4f moment is left out, since its 4f electrons are held in the core.", "r²SCAN had relaxed the crystal to 15.31 Å³ per atom.", "Band gap (r²SCAN0): 2.96 eV, direct, at Γ. The valence bands are as high at the zone-boundary point k = (0, 0, 1), to within 0.01 eV. On this structure r²SCAN's gap is 1.19 eV, and direct. Here k is in the reciprocal axes of the conventional cell. r²SCAN0 is meant for wide gaps. In our tests, those that it put under 5 eV were 0.8 eV too wide on average."]}, "run_times": {"this_calculation": ["Our DFT code, r²SCAN single point, 4 runs (11 atoms): from 5 s (49 k-points) to 15 s (392 k-points) on 4 vCPUs (Intel Xeon), summing to 50 s.", "Our DFT code, r²SCAN relaxation (11 atoms, 49 k-points, 6 steps): 27 s on 4 vCPUs (Intel Xeon).", "Our DFT code, r²SCAN0 relaxation (11 atoms, 49 k-points, 6 steps): 1.8 min on 16 vCPUs (AMD EPYC).", "Our DFT code, r²SCAN single point with band energies, 6 runs (11 atoms, 49 k-points): from 5 s (bands at 7 k-points) to 12 s (bands at 56 k-points) on 4 vCPUs, summing to 38 s.", "Our DFT code, r²SCAN0 single point with band energies (11 atoms, 147 k-points, bands at 1 k-point): 56 s on 16 vCPUs (AMD EPYC).", "Together these used 51 vCPU-minutes."]}}